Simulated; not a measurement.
{"material": "amorphous La₀.₅Si₀.₅O₁.₅N₀.₁₇ on Si", "family": "amorphous insulators on silicon, germanium and other cubic channels", "design": {"channel": "Si", "host": "La", "guest": "Si", "share": 0.5, "nitrogen": 0.1}, "what": "one periodic stack of amorphous La₀.₅Si₀.₅O₁.₅N₀.₁₇ and Si(001), with two interfaces", "formula": "La21N9O76Si109", "method": "A stack is periodic, with two abrupt interfaces on Si(001), and has no native oxide, interlayer, hydrogen or fixed charge. The insulator has just enough extra anions to take the electrons of the faces' cut bonds. The insulator was melted and quenched between the faces by the learned potential PET-MAD, with every mass set to 25 u, under restraints that keep the channel whole, its back bonds free of anions, the anions apart and the film unpolarised. Then r²SCAN relaxed it for up to about eight steps at one k-point, with the channel's inner planes held, and lined up the two sides by the potentials at their atoms. The insulator's edges are medians over 6 cells of the glass alone, which PET-MAD quenched and r²SCAN relaxed. They are from PBE0 with 1/ε∞ of exact exchange, in one snapshot of PET-MAD's zero-point and 300 K vibrations. The channel's edges are HSE06's at r²SCAN's lattice, with the valence edge raised as spin–orbit coupling raises r²SCAN's. The code is our DFT code, but for the channel's lattice and spin–orbit shift and the glass's ε∞, which are VASP's.", "check_against_measurements": {"summary": "This method failed its check, against internal photoemission from one group on 12 channels and photoemission from seven groups on silicon. Between channels, a change in the insulator's conduction edge over the channel's valence edge was 0.68 eV off (root mean square), where 0.5 was allowed and predicting no change gives 0.70. A change of insulator was 0.69 eV off for electrons, against 0.64, and 0.87 for holes, against 0.92. Without silica, both were about twice as far off as predicting no change. Against internal photoemission, the conduction edges of insulators other than silica lay 0.5 eV too low on silicon, on average, and 0.5 eV too high on germanium. Barriers for holes were 0.7 eV too high on average, and Al₂O₃'s and HfO₂'s on silicon 0.9 to 2.3 eV too high. Nine of the alloy channels weren't compared, SiGe among them. The channel's gap, which the barrier for electrons subtracts, is unchecked, as are the density, the permittivity and the bonds.", "properties": {}}, "caveats": ["The potential feels no long-range field, and it sets where the ions near the interface end up, and so the interface's dipole. Melting eight pairs again in r²SCAN moved their mean barriers by up to 0.7 eV, and the standard errors leave that out.", "A stack has a gap if r²SCAN gives it over 0.3 eV at its one k-point. The others are averaged in, and the mean is unsound if they are the majority.", "By our own rule, a cell is partly crystallised if its cations' strongest Bragg peak is over half a perfect crystal's. Glassy ones have 0.15 to 0.4 of it, and some lie between.", "The hybrid's gaps of these glasses can miss those of real films by about 2 eV either way. Silica's is 9.9 eV against a measured 8.9 (Afanas'ev and Stesmans, 2000)."], "against_photoemission": "This very pair wasn't compared. In the check's AlLaO₃ on Si, the insulator's conduction edge over the channel's valence edge is within 0.1 eV of one group's measured value, and the barrier for holes is 0.36 eV above what follows from that group's gap of the insulator. In the check's Si₀.₆Hf₀.₄O₂ on Si, the insulator's conduction edge over the channel's valence edge is 0.28 eV above one group's measured value, and the barrier for holes is 1.22 eV above one group's measured value. In the check's LaLuO₃ on Si, the insulator's conduction edge over the channel's valence edge is 0.12 eV below one group's measured value, and the barrier for holes is 0.21 eV above what follows from that group's gap of the insulator. In the check's LaScO₃ on Si, the insulator's conduction edge over the channel's valence edge is 0.18 eV below one group's measured value, and the barrier for holes is within 0.1 eV of what follows from that group's gap of the insulator. In the check's SiO₂ on Si, the insulator's conduction edge over the channel's valence edge is 0.11 eV below the median of 3 series of measurements (whose values span 0.2 eV), and the barrier for holes is 1.13 eV above the median of 5 series of measurements (whose values span 0.5 eV). Nitrogen moves the valence edge, and this design may miss by another amount.", "this_stack": {"electron_barrier_ev": 1.88, "hole_barrier_ev": 2.716, "r2scan_gap_at_one_k_point_ev": 1.249}, "mean_of_all_stacks": {"electron_barrier_ev": 2.485, "hole_barrier_ev": 2.115, "percent_with_a_gap": 70.0}, "partly_crystallised": false, "strongest_bragg_peak_of_the_cations": 0.146, "mean_atom_of_the_channel_faces": {"bonds_to_insulator_anions": 2.0, "bonds_to_insulator_cations": 0.0, "bonds_along_the_face": 0.0, "share_with_under_four_bonds": 0.0}, "largest_force_left_ev_angstrom": 0.095, "quench_ps": 14.1, "structure_from_learned_potential": {"lattice_angstrom": [[10.88, 0.0, 0.0], [0.0, 10.88, 0.0], [0.0, 0.0, 31.003]], "sites_fractional": [["Si", 0.9729, 0.9664, 0.4464], ["Si", 0.268, 0.2757, 0.4365], ["Si", 0.9773, 0.4714, 0.4342], ["Si", 0.2648, 0.7689, 0.4378], ["Si", 0.4727, 0.9739, 0.4439], ["Si", 0.7779, 0.2603, 0.4357], ["Si", 0.4868, 0.4761, 0.436], ["Si", 0.7609, 0.7598, 0.4396], ["Si", 0.1234, 0.3713, 0.3917], ["Si", 0.373, 0.1205, 0.3981], ["Si", 0.1188, 0.8746, 0.3969], ["Si", 0.376, 0.6245, 0.3961], ["Si", 0.63, 0.3684, 0.3939], ["Si", 0.8816, 0.1128, 0.3963], ["Si", 0.6213, 0.876, 0.3983], ["Si", 0.8703, 0.6218, 0.3949], ["Si", 0.9991, 0.2419, 0.3505], ["Si", 0.2454, 0.0, 0.3526], ["Si", 0.9989, 0.748, 0.3518], ["Si", 0.2499, 0.5018, 0.3508], ["Si", 0.4982, 0.2447, 0.352], ["Si", 0.7471, 0.9988, 0.3524], ["Si", 0.5015, 0.7496, 0.3521], ["Si", 0.747, 0.4996, 0.3503], ["Si", 0.125, 0.125, 0.3071], ["Si", 0.375, 0.375, 0.3071], ["Si", 0.125, 0.625, 0.3071], ["Si", 0.375, 0.875, 0.3071], ["Si", 0.625, 0.125, 0.3071], ["Si", 0.875, 0.375, 0.3071], ["Si", 0.625, 0.625, 0.3071], ["Si", 0.875, 0.875, 0.3071], ["Si", 0.0, 0.0, 0.2632], ["Si", 0.25, 0.25, 0.2632], ["Si", 0.0, 0.5, 0.2632], ["Si", 0.25, 0.75, 0.2632], ["Si", 0.5, 0.0, 0.2632], ["Si", 0.75, 0.25, 0.2632], ["Si", 0.5, 0.5, 0.2632], ["Si", 0.75, 0.75, 0.2632], ["Si", 0.125, 0.375, 0.2193], ["Si", 0.375, 0.125, 0.2193], ["Si", 0.125, 0.875, 0.2193], ["Si", 0.375, 0.625, 0.2193], ["Si", 0.625, 0.375, 0.2193], ["Si", 0.875, 0.125, 0.2193], ["Si", 0.625, 0.875, 0.2193], ["Si", 0.875, 0.625, 0.2193], ["Si", 0.0, 0.25, 0.1755], ["Si", 0.25, 0.0, 0.1755], ["Si", 0.0, 0.75, 0.1755], ["Si", 0.25, 0.5, 0.1755], ["Si", 0.5, 0.25, 0.1755], ["Si", 0.75, 0.0, 0.1755], ["Si", 0.5, 0.75, 0.1755], ["Si", 0.75, 0.5, 0.1755], ["Si", 0.125, 0.125, 0.1316], ["Si", 0.375, 0.375, 0.1316], ["Si", 0.125, 0.625, 0.1316], ["Si", 0.375, 0.875, 0.1316], ["Si", 0.625, 0.125, 0.1316], ["Si", 0.875, 0.375, 0.1316], ["Si", 0.625, 0.625, 0.1316], ["Si", 0.875, 0.875, 0.1316], ["Si", 0.0024, 0.9985, 0.0879], ["Si", 0.2478, 0.2552, 0.0884], ["Si", 0.0004, 0.5002, 0.0876], ["Si", 0.2495, 0.7521, 0.086], ["Si", 0.4971, 0.0043, 0.0869], ["Si", 0.7488, 0.2519, 0.0868], ["Si", 0.5008, 0.5019, 0.0873], ["Si", 0.745, 0.7549, 0.0892], ["Si", 0.129, 0.382, 0.0427], ["Si", 0.3704, 0.1326, 0.0442], ["Si", 0.126, 0.8775, 0.0412], ["Si", 0.3817, 0.6325, 0.0426], ["Si", 0.6246, 0.3773, 0.0419], ["Si", 0.883, 0.1306, 0.0452], ["Si", 0.6278, 0.8841, 0.0435], ["Si", 0.8695, 0.6271, 0.0476], ["Si", 0.0232, 0.2375, 0.0003], ["Si", 0.2292, 0.0299, 0.9989], ["Si", 0.9711, 0.7664, 0.0039], ["Si", 0.2759, 0.49, 0.0005], ["Si", 0.4749, 0.2751, 0.9992], ["Si", 0.7775, 0.9916, 0.0016], ["Si", 0.5283, 0.7384, 0.9994], ["Si", 0.7341, 0.5261, 0.0008], ["Si", 0.3134, 0.5502, 0.9089], ["N", 0.0459, 0.6598, 0.5459], ["O", 0.588, 0.7169, 0.6897], ["N", 0.9729, 0.195, 0.7146], ["O", 0.2301, 0.5547, 0.9544], ["N", 0.0182, 0.0087, 0.4959], ["Si", 0.4812, 0.7313, 0.5882], ["Si", 0.2444, 0.3041, 0.8579], ["O", 0.2152, 0.7674, 0.804], ["La", 0.3583, 0.4018, 0.6556], ["La", 0.0936, 0.1583, 0.5371], ["O", 0.1828, 0.3479, 0.8129], ["O", 0.78, 0.4888, 0.9523], ["Si", 0.924, 0.3775, 0.6075], ["O", 0.7317, 0.0528, 0.9567], ["N", 0.7742, 0.3451, 0.6159], ["N", 0.0377, 0.7606, 0.6235], ["La", 0.5329, 0.0276, 0.7265], ["La", 0.3573, 0.3534, 0.5347], ["O", 0.8772, 0.8813, 0.987], ["Si", 0.5273, 0.4842, 0.794], ["O", 0.4634, 0.6017, 0.6137], ["La", 0.7503, 0.2688, 0.9307], ["Si", 0.8386, 0.1824, 0.7411], ["La", 0.3041, 0.2163, 0.7654], ["O", 0.2461, 0.5146, 0.5245], ["O", 0.755, 0.8777, 0.8804], ["Si", 0.606, 0.62, 0.5148], ["O", 0.1822, 0.9152, 0.6689], ["O", 0.8486, 0.6265, 0.8559], ["O", 0.8669, 0.8543, 0.4593], ["La", 0.7429, 0.0065, 0.824], ["N", 0.6202, 0.8798, 0.7703], ["O", 0.7371, 0.6724, 0.7853], ["O", 0.781, 0.0451, 0.7348], ["La", 0.7964, 0.4064, 0.8186], ["O", 0.5155, 0.1523, 0.7905], ["Si", 0.1364, 0.6011, 0.5081], ["O", 0.3743, 0.8273, 0.6022], ["O", 0.5983, 0.4933, 0.8389], ["O", 0.6959, 0.6987, 0.483], ["O", 0.3374, 0.0901, 0.544], ["O", 0.9934, 0.698, 0.9581], ["O", 0.9373, 0.5287, 0.6108], ["O", 0.0613, 0.7127, 0.8701], ["O", 0.6807, 0.546, 0.5516], ["O", 0.5386, 0.0162, 0.5797], ["Si", 0.486, 0.0878, 0.5363], ["Si", 0.6035, 0.3424, 0.7168], ["La", 0.7093, 0.5599, 0.634], ["O", 0.0175, 0.4468, 0.7177], ["O", 0.8733, 0.3728, 0.4529], ["O", 0.5166, 0.0447, 0.8647], ["Si", 0.9811, 0.5896, 0.7261], ["O", 0.5344, 0.2186, 0.9558], ["La", 0.8517, 0.1203, 0.6467], ["O", 0.6198, 0.3889, 0.7672], ["O", 0.1959, 0.714, 0.4797], ["O", 0.6501, 0.9861, 0.6558], ["O", 0.7282, 0.2028, 0.4797], ["O", 0.2382, 0.4285, 0.888], ["O", 0.3937, 0.4249, 0.7861], ["O", 0.2884, 0.673, 0.8785], ["O", 0.4835, 0.2552, 0.7065], ["La", 0.6239, 0.6504, 0.8976], ["O", 0.1189, 0.1276, 0.9853], ["O", 0.5386, 0.2274, 0.539], ["Si", 0.517, 0.1793, 0.8426], ["O", 0.369, 0.8682, 0.4537], ["O", 0.3147, 0.2634, 0.6057], ["O", 0.7828, 0.9729, 0.5866], ["O", 0.162, 0.0653, 0.802], ["La", 0.2993, 0.0459, 0.6169], ["O", 0.176, 0.5531, 0.6186], ["Si", 0.6486, 0.9418, 0.6056], ["O", 0.9563, 0.5869, 0.7802], ["Si", 0.5975, 0.742, 0.7931], ["O", 0.9581, 0.3193, 0.5602], ["N", 0.0662, 0.0148, 0.6001], ["O", 0.6329, 0.6328, 0.9888], ["Si", 0.0509, 0.9059, 0.6405], ["N", 0.5129, 0.6246, 0.7681], ["O", 0.8752, 0.3702, 0.8818], ["La", 0.5033, 0.0001, 0.935], ["O", 0.9445, 0.9375, 0.6765], ["O", 0.5514, 0.7499, 0.8418], ["O", 0.1748, 0.1809, 0.8765], ["O", 0.3615, 0.5888, 0.7056], ["O", 0.5385, 0.511, 0.4857], ["O", 0.2175, 0.2501, 0.4849], ["Si", 0.1904, 0.7724, 0.8562], ["O", 0.5, 0.7059, 0.5362], ["La", 0.9465, 0.8599, 0.5462], ["Si", 0.5143, 0.6055, 0.7124], ["O", 0.7323, 0.2635, 0.7111], ["O", 0.8621, 0.63, 0.6997], ["O", 0.9769, 0.0391, 0.8612], ["O", 0.0196, 0.3146, 0.6429], ["O", 0.8341, 0.2116, 0.7914], ["O", 0.6178, 0.7935, 0.6013], ["O", 0.5211, 0.0196, 0.4913], ["O", 0.0488, 0.5222, 0.4755], ["La", 0.1337, 0.9199, 0.7486], ["O", 0.3688, 0.3773, 0.9874], ["O", 0.4548, 0.534, 0.916], ["O", 0.9596, 0.3052, 0.96], ["O", 0.3871, 0.2559, 0.8514], ["N", 0.5752, 0.4732, 0.6889], ["O", 0.1838, 0.9202, 0.8708], ["La", 0.7359, 0.3322, 0.5367], ["O", 0.1061, 0.6731, 0.7222], ["O", 0.2032, 0.3094, 0.7015], ["O", 0.5059, 0.7898, 0.9511], ["O", 0.383, 0.3721, 0.4503], ["O", 0.9138, 0.8282, 0.7941], ["O", 0.6478, 0.2382, 0.8586], ["La", 0.2577, 0.7138, 0.6551], ["Si", 0.8726, 0.6907, 0.8089], ["La", 0.9399, 0.8673, 0.9057], ["O", 0.3041, 0.9848, 0.9578], ["La", 0.7759, 0.8267, 0.716], ["O", 0.319, 0.0215, 0.7315], ["Si", 0.1224, 0.0551, 0.8525], ["La", 0.9897, 0.5118, 0.9167], ["Si", 0.0539, 0.6237, 0.5984], ["Si", 0.0532, 0.314, 0.6955], ["La", 0.2381, 0.565, 0.7771]]}, "structure_after_r2scan": {"lattice_angstrom": [[10.88, 0.0, 0.0], [0.0, 10.88, 0.0], [0.0, 0.0, 31.003]], "sites_fractional": [["Si", 0.9745, 0.9691, 0.4438], ["Si", 0.2681, 0.2787, 0.4354], ["Si", 0.9816, 0.4737, 0.4328], ["Si", 0.2641, 0.772, 0.4381], ["Si", 0.4726, 0.9751, 0.4411], ["Si", 0.7821, 0.2618, 0.435], ["Si", 0.4877, 0.4767, 0.4338], ["Si", 0.7633, 0.7616, 0.4379], ["Si", 0.124, 0.3721, 0.3903], ["Si", 0.3719, 0.1223, 0.3973], ["Si", 0.1199, 0.8753, 0.396], ["Si", 0.3746, 0.6265, 0.3964], ["Si", 0.6318, 0.3683, 0.3936], ["Si", 0.8823, 0.1145, 0.3951], ["Si", 0.6215, 0.876, 0.3972], ["Si", 0.8722, 0.6227, 0.3943], ["Si", 0.9996, 0.2427, 0.3495], ["Si", 0.2462, 0.0003, 0.3517], ["Si", 0.9999, 0.7486, 0.3511], ["Si", 0.251, 0.5031, 0.3503], ["Si", 0.4987, 0.2456, 0.3515], ["Si", 0.7475, 0.9993, 0.3516], ["Si", 0.5007, 0.7494, 0.3515], ["Si", 0.7485, 0.4999, 0.3499], ["Si", 0.125, 0.125, 0.3071], ["Si", 0.375, 0.375, 0.3071], ["Si", 0.125, 0.625, 0.3071], ["Si", 0.375, 0.875, 0.3071], ["Si", 0.625, 0.125, 0.3071], ["Si", 0.875, 0.375, 0.3071], ["Si", 0.625, 0.625, 0.3071], ["Si", 0.875, 0.875, 0.3071], ["Si", 0.0, 0.0, 0.2632], ["Si", 0.25, 0.25, 0.2632], ["Si", 0.0, 0.5, 0.2632], ["Si", 0.25, 0.75, 0.2632], ["Si", 0.5, 0.0, 0.2632], ["Si", 0.75, 0.25, 0.2632], ["Si", 0.5, 0.5, 0.2632], ["Si", 0.75, 0.75, 0.2632], ["Si", 0.125, 0.375, 0.2193], ["Si", 0.375, 0.125, 0.2193], ["Si", 0.125, 0.875, 0.2193], ["Si", 0.375, 0.625, 0.2193], ["Si", 0.625, 0.375, 0.2193], ["Si", 0.875, 0.125, 0.2193], ["Si", 0.625, 0.875, 0.2193], ["Si", 0.875, 0.625, 0.2193], ["Si", 0.0, 0.25, 0.1755], ["Si", 0.25, 0.0, 0.1755], ["Si", 0.0, 0.75, 0.1755], ["Si", 0.25, 0.5, 0.1755], ["Si", 0.5, 0.25, 0.1755], ["Si", 0.75, 0.0, 0.1755], ["Si", 0.5, 0.75, 0.1755], ["Si", 0.75, 0.5, 0.1755], ["Si", 0.125, 0.125, 0.1316], ["Si", 0.375, 0.375, 0.1316], ["Si", 0.125, 0.625, 0.1316], ["Si", 0.375, 0.875, 0.1316], ["Si", 0.625, 0.125, 0.1316], ["Si", 0.875, 0.375, 0.1316], ["Si", 0.625, 0.625, 0.1316], ["Si", 0.875, 0.875, 0.1316], ["Si", 0.0045, 0.9959, 0.088], ["Si", 0.2482, 0.254, 0.0892], ["Si", 0.9993, 0.5007, 0.0879], ["Si", 0.2487, 0.7523, 0.0862], ["Si", 0.4983, 0.0027, 0.0873], ["Si", 0.7496, 0.2508, 0.0871], ["Si", 0.501, 0.5008, 0.088], ["Si", 0.7461, 0.753, 0.0888], ["Si", 0.1261, 0.3791, 0.0443], ["Si", 0.3705, 0.1301, 0.0456], ["Si", 0.1264, 0.8755, 0.0399], ["Si", 0.3791, 0.6286, 0.0438], ["Si", 0.6238, 0.376, 0.0427], ["Si", 0.8839, 0.1279, 0.0462], ["Si", 0.6264, 0.8808, 0.0432], ["Si", 0.8702, 0.6258, 0.0465], ["Si", 0.0238, 0.2342, 0.0013], ["Si", 0.2314, 0.0303, 0.9991], ["Si", 0.971, 0.7648, 0.002], ["Si", 0.2737, 0.4836, 0.0027], ["Si", 0.4733, 0.2722, 0.001], ["Si", 0.7801, 0.9882, 0.0027], ["Si", 0.523, 0.7323, 0.0002], ["Si", 0.7305, 0.525, 0.0011], ["Si", 0.3008, 0.5417, 0.9112], ["N", 0.038, 0.6561, 0.5446], ["O", 0.5677, 0.7044, 0.6835], ["N", 0.9242, 0.2234, 0.7156], ["O", 0.2221, 0.5479, 0.9572], ["N", 0.0182, 0.0118, 0.4933], ["Si", 0.4779, 0.7312, 0.5824], ["Si", 0.2239, 0.2959, 0.8611], ["O", 0.2025, 0.7525, 0.8053], ["La", 0.3098, 0.3934, 0.6576], ["La", 0.0873, 0.1643, 0.5337], ["O", 0.158, 0.3402, 0.8167], ["O", 0.7762, 0.4826, 0.9532], ["Si", 0.9175, 0.3806, 0.6084], ["O", 0.732, 0.0549, 0.9592], ["N", 0.769, 0.3399, 0.6158], ["N", 0.0327, 0.7645, 0.6208], ["La", 0.5217, 0.0384, 0.7242], ["La", 0.3577, 0.3608, 0.5337], ["O", 0.8771, 0.8794, 0.9858], ["Si", 0.4987, 0.488, 0.7915], ["O", 0.458, 0.6016, 0.607], ["La", 0.747, 0.2629, 0.9331], ["Si", 0.7986, 0.1759, 0.7409], ["La", 0.2845, 0.2073, 0.7699], ["O", 0.2509, 0.5267, 0.5248], ["O", 0.7086, 0.8672, 0.8933], ["Si", 0.6077, 0.6218, 0.5117], ["O", 0.1809, 0.9169, 0.6657], ["O", 0.8147, 0.6134, 0.8558], ["O", 0.8691, 0.8574, 0.4565], ["La", 0.6918, 0.9696, 0.8281], ["N", 0.6041, 0.8731, 0.7596], ["O", 0.7234, 0.6683, 0.7789], ["O", 0.7688, 0.0367, 0.7257], ["La", 0.7602, 0.3885, 0.8223], ["O", 0.4984, 0.1475, 0.7933], ["Si", 0.1365, 0.6059, 0.5076], ["O", 0.3709, 0.8278, 0.596], ["O", 0.5688, 0.5034, 0.8361], ["O", 0.703, 0.7003, 0.4822], ["O", 0.3395, 0.0972, 0.5384], ["O", 0.9903, 0.6963, 0.956], ["O", 0.9218, 0.5327, 0.61], ["O", 0.0485, 0.6816, 0.8677], ["O", 0.6763, 0.5468, 0.5498], ["O", 0.5377, 0.0164, 0.5741], ["Si", 0.4878, 0.0936, 0.5316], ["Si", 0.563, 0.337, 0.7166], ["La", 0.6845, 0.5491, 0.6316], ["O", 0.0205, 0.4637, 0.7192], ["O", 0.8774, 0.3755, 0.452], ["O", 0.5063, 0.0482, 0.868], ["Si", 0.9642, 0.6023, 0.7252], ["O", 0.5336, 0.2138, 0.958], ["La", 0.8333, 0.1239, 0.647], ["O", 0.5878, 0.3868, 0.7659], ["O", 0.1908, 0.7249, 0.4805], ["O", 0.6363, 0.9828, 0.6514], ["O", 0.7412, 0.2017, 0.48], ["O", 0.2207, 0.4208, 0.8911], ["O", 0.3633, 0.43, 0.7857], ["O", 0.2774, 0.6664, 0.8813], ["O", 0.4377, 0.2548, 0.7095], ["La", 0.6003, 0.6548, 0.8954], ["O", 0.1228, 0.1295, 0.9853], ["O", 0.5406, 0.2329, 0.5358], ["Si", 0.5, 0.1821, 0.845], ["O", 0.3688, 0.8717, 0.4535], ["O", 0.304, 0.2649, 0.6031], ["O", 0.7803, 0.9718, 0.5844], ["O", 0.1347, 0.0519, 0.8045], ["La", 0.295, 0.0432, 0.6095], ["O", 0.1603, 0.5508, 0.6188], ["Si", 0.6436, 0.9406, 0.6008], ["O", 0.9409, 0.5983, 0.7795], ["Si", 0.5847, 0.7369, 0.7843], ["O", 0.9573, 0.3237, 0.5616], ["N", 0.0694, 0.0153, 0.5959], ["O", 0.6308, 0.6318, 0.9876], ["Si", 0.0485, 0.9107, 0.6376], ["N", 0.4937, 0.623, 0.763], ["O", 0.8652, 0.3607, 0.8815], ["La", 0.5127, 0.9919, 0.9388], ["O", 0.9405, 0.9448, 0.6725], ["O", 0.5584, 0.7682, 0.834], ["O", 0.1621, 0.1677, 0.8785], ["O", 0.3372, 0.5888, 0.7012], ["O", 0.5427, 0.5124, 0.4827], ["O", 0.2153, 0.2598, 0.4839], ["Si", 0.1736, 0.7555, 0.8573], ["O", 0.5001, 0.7105, 0.5305], ["La", 0.9492, 0.8615, 0.5435], ["Si", 0.4894, 0.5984, 0.7078], ["O", 0.6771, 0.239, 0.7112], ["O", 0.8467, 0.6305, 0.6965], ["O", 0.9584, 0.0336, 0.8696], ["O", 0.0145, 0.3269, 0.6454], ["O", 0.7819, 0.1906, 0.7915], ["O", 0.6142, 0.7922, 0.5972], ["O", 0.5268, 0.026, 0.4871], ["O", 0.0592, 0.5236, 0.473], ["La", 0.1385, 0.9069, 0.7489], ["O", 0.3665, 0.3727, 0.9881], ["O", 0.4426, 0.5248, 0.9166], ["O", 0.9581, 0.3027, 0.9613], ["O", 0.3675, 0.2546, 0.8517], ["N", 0.5435, 0.4622, 0.6858], ["O", 0.1567, 0.9019, 0.872], ["La", 0.7384, 0.3353, 0.5345], ["O", 0.0842, 0.6922, 0.7225], ["O", 0.1734, 0.2949, 0.7081], ["O", 0.4884, 0.7809, 0.9525], ["O", 0.384, 0.3739, 0.4488], ["O", 0.8754, 0.8268, 0.814], ["O", 0.6224, 0.2529, 0.8621], ["La", 0.2539, 0.7172, 0.6487], ["Si", 0.8447, 0.6824, 0.8105], ["La", 0.9147, 0.8449, 0.9001], ["O", 0.3099, 0.988, 0.9584], ["La", 0.7526, 0.827, 0.7047], ["O", 0.3109, 0.0134, 0.7353], ["Si", 0.1004, 0.0432, 0.8558], ["La", 0.9816, 0.4996, 0.918], ["Si", 0.0407, 0.6246, 0.5974], ["Si", 0.0275, 0.3223, 0.699], ["La", 0.1942, 0.5491, 0.779]]}, "definitions": "The barrier for holes is the channel's valence edge less the insulator's, and that for electrons is the insulator's conduction edge less the channel's. By our own rule, the glass's valence edge passes over one filled level for every 20 anions, which in oxides usually puts it 0.2 to 0.7 eV under the highest, and with nitrogen can put it further. Its conduction edge passes over up to as many empty levels that are spread over fewer than ten atoms.", "run_times": ["r²SCAN and HSE06 on the channel's crystal in our DFT code (8 atoms): 26 s on 16 vCPUs (Intel Xeon).", "melt, quench and vibrations of the glass with PET-MAD, 6 runs (101 atoms): 1,865 to 2,825 s each on 4 vCPUs (AMD EPYC).", "r²SCAN relaxation of the glass in our DFT code, 6 runs (101 atoms): 283 to 578 s each on 16 vCPUs (AMD EPYC, Intel Xeon).", "levels of the glass in our DFT code, once with HSE06 and twice with dielectric-dependent PBE0, 6 runs (101 atoms): 199 to 437 s each on 16 vCPUs (AMD EPYC, Intel Xeon).", "melt and quench of the insulator on the channel with PET-MAD, 10 runs (215 atoms): 561 to 1,284 s each on 16 vCPUs (AMD EPYC, Intel Xeon).", "r²SCAN relaxation of the stack in our DFT code, 10 runs (215 atoms): 144 to 646 s each on 16 vCPUs (AMD EPYC, Intel Xeon)."]}